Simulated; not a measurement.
{"step": "Si3H8* → SiH3SiH2SiH2* + H*", "face": "Ti₅Si₃(0001)", "about": "Part of a network of reactions for the thermal atomic layer deposition of Ti5Si3 on itself. The slab was cut from the crystal at rev-vdW-DF2's lattice (a = 7.444, c = 5.105 Å), and is 7.7 Å thick, with its lowest 53% of atoms held and Si and Ti outermost. In rev-vdW-DF2 it had the lowest surface energy of 13 endings of 3 low-index faces that aren't polar, each in its smallest cell, at chemical potentials midway between those of the film's equilibria with its two neighbouring solids. It's a magnet in rev-vdW-DF2, with up to 0.3 μB on an atom, and the learned potentials that proposed its structures take no spin. In rev-vdW-DF2's tests of this slab with Cl, CO and an adatom, a finer k-mesh than the energies' moved an energy of adsorption by up to 0.005 eV (0.2%), and more held layers by 0.08 eV (3.8%), where the percentages are of those energies' mean size. The moments lie in the slab's held underside, and the calculated crystal has none. They vary by a few μB a cell with the method and the k-mesh, at little cost in energy. r²SCAN+rVV10 would make the clean slab a stronger magnet, and 10 meV an atom lower than without spin, but that state isn't used.", "method": "Plane-wave PAW DFT in our DFT code. rev-vdW-DF2 made the structures and vibrations, from starts that learned potentials proposed, and r²SCAN+rVV10, optB88-vdW and RPBE are single points on those structures. optB88-vdW is close kin to rev-vdW-DF2, so their agreement shows little, and RPBE has no dispersion, so it binds large fragments too weakly. A star marks what is adsorbed. Each fragment is alone in its cell on a clean face, where a film that grows is crowded and rough. Energies are electronic, with no zero-point energy unless they say so. The slab is Ti54Si36, with its lowest 48 atoms held, in a cell of 1.44 nm² by 25 Å, with a dipole correction. Its k-mesh is 2×2 shifted for structures and 3×3 shifted for energies, which are extrapolated from a Gaussian smearing of 0.2 eV. Each energy had a search for lower electronic states. rev-vdW-DF2's also tested for a magnet, and the other methods have spin only where it found one. Wavenumbers are with the slab held still, so by the reduced mass the stretch of a bond to one of its atoms is too low, by up to about half where that atom is much the lighter. Reactants and products are each at their lowest found, and apart, from runs that aren't among those timed here. For a metal complex that any cycle doses, a whole silane, H2, O2, O3 and N2O, that is only among the forms in which it lands from the gas. Free molecules and solids were relaxed in rev-vdW-DF2 too, in cells and meshes of their own, and each method has one cutoff for them and the slab. Atoms count as bonded within 1.22 times the sum of their covalent radii plus 0.1 Å, and hollows of different stacking aren't told apart.", "search": "The learned potential PET-MAD began 18 scans and 40 guesses with the bonds half made, and refined the lowest, which it also tried at 24 other places. Another learned potential climbed from 32 copies of the lowest tops. DFT tried 3 of the lowest paths, and a lower one may exist. Moves between sites and conformers are taken to be faster than the step. One calculator jumped between all these structures, which is the likely cause of any warning on its trajectory's energy.", "known_errors": ["Against 15 barriers of small molecules on Ru, Rh, Ir and NiAl, derived from measurements (three are those of functionals that match molecular beams, one of them RPBE), the mean absolute error was 0.41 eV (46% of the mean size) in rev-vdW-DF2, 0.50 (55%) in r²SCAN+rVV10, 0.35 (39%) in optB88-vdW and 0.16 (18%) in RPBE. On average rev-vdW-DF2 put the 7 from the gas 0.56 eV (77%) too low, the 5 splittings on the surface 0.29 eV (31%) too low and the 3 recombinations 0.28 eV (22%) too high. In rev-vdW-DF2, 29 differences between them of over 0.2 eV (0.87 on average) were 58% off, and 86% had the right sign. So rev-vdW-DF2 missed our pass mark (0.2 eV and 25%, with differences under 50% off and 85% right in sign). RPBE met it. Trends between faces are barely tested. No measured case had a halogen, a precursor or a large ligand, or was on Mo or a silicide.", "A random 162 steps were searched again on PET-MAD alone, about three times as hard and from another seed. In rev-vdW-DF2 its top was over 0.1 eV lower (about 14% of a typical barrier) in 24, and that much higher in 11. Only 10 of the lower ones were converged saddles that lead to the products, and those were at most 0.5 eV lower.", "As a test of the program alone, VASP made r²SCAN+rVV10 single points on the same structures for 1099 steps of smaller fragments without spin. Its barriers differed from our DFT code's by a mean 0.004 eV (0.6% of their mean size), and by at most 0.03."], "outcome": "The top is a saddle that was converged on DFT's forces, with a negative curvature along its mode. DFT relaxations from its two sides gave the structures before and after it. Those could stop at 0.05 eV/Å, so either may be a shelf and no true minimum.", "top_above_the_reactants_eV": {"rev-vdW-DF2": 0.27, "r²SCAN+rVV10": 0.32, "optB88-vdW": 0.29, "RPBE": 0.47, "range": "0.20 eV, 59% of their mean size (0.05 eV without RPBE)"}, "top_above_the_free_molecule_eV": {"rev-vdW-DF2": -2.37, "r²SCAN+rVV10": -2.42, "optB88-vdW": -2.24, "RPBE": -1.0, "range": "1.42 eV, 71% of their mean size (0.18 eV without RPBE)", "signs": "agree"}, "rates": {"about": "By transition-state theory, at kT/h over the highest in free energy of the top and the two sides, with no tunnelling, diffusion or count of equivalent paths. Where two fragments meet, a constant is per site, and is to be multiplied by both coverages. The adsorbate's atoms vibrate harmonically on a rigid slab, with imaginary modes and those under 50 cm⁻¹ raised to that, which understates the entropy of what is loosely bound.", "°C": [200, 300, 400], "forward": {"rev-vdW-DF2_zero_point_change_to_the_top_eV": -0.07, "rev-vdW-DF2_prefactor_over_the_top_at_300_°C_per_s": "1.2e+12", "log10_rate_constant_per_s": {"rev-vdW-DF2": [9.9, 10.3, 10.6], "r²SCAN+rVV10": [9.3, 9.8, 10.2], "optB88-vdW": [9.7, 10.1, 10.4], "RPBE": [7.8, 8.6, 9.1], "range": [2.1, 1.7, 1.5], "range_without_RPBE": [0.6, 0.5, 0.4]}}, "backward": {"rev-vdW-DF2_zero_point_change_to_the_top_eV": -0.02, "rev-vdW-DF2_prefactor_over_the_top_at_300_°C_per_s": "9.6e+13", "log10_rate_constant_per_s": {"rev-vdW-DF2": [-9.7, -5.5, -2.5], "r²SCAN+rVV10": [-11.6, -7.0, -3.8], "optB88-vdW": [-7.2, -3.4, -0.7], "RPBE": [-6.9, -3.2, -0.5], "range": [4.7, 3.8, 3.3], "range_without_RPBE": [4.4, 3.6, 3.1]}}, "from_the_gas": {"about": "Of an ideal gas that is trapped at every collision, and then either leaves or takes this step, on 15 sites a nm².", "collisions_per_site_and_s_at_10_Pa": [8400.0, 7600.0, 7000.0], "log10_chance_per_collision": {"rev-vdW-DF2": [0.0, 0.0, 0.0], "r²SCAN+rVV10": [0.0, 0.0, 0.0], "optB88-vdW": [0.0, 0.0, 0.0], "RPBE": [0.0, 0.0, 0.0], "range": [0.0, 0.0, 0.0], "range_without_RPBE": [0.0, 0.0, 0.0]}}}, "in_rev-vdW-DF2": {"apart": {"Si3H8*": "Si to 1 Ti; H to 1 Ti (×3); Si to 3 Ti", "H*": "H to 3 Ti", "SiH3SiH2SiH2*": "Si to 3 Si and 3 Ti; H to 1 Ti (×4); Si to 1 Ti; Si to 3 Ti"}, "along_the_path": {"before": {"eV_against_the_top_on_the_structures_mesh": -0.26, "parting_Si8–H11_Å": 1.7, "bonded": "H to 1 Ti (×4); Si to 1 Ti; Si to 3 Ti"}, "top": {"eV_against_the_top_on_the_structures_mesh": 0.0, "parting_Si8–H11_Å": 2.59, "bonded": "H to 1 Ti (×4); Si to 1 Ti; Si to 3 Ti"}, "after": {"eV_against_the_top_on_the_structures_mesh": -0.13, "parting_Si8–H11_Å": 3.29, "bonded": "H to 1 Ti (×3); Si to 1 Ti; Si to 3 Ti; H to 1 Si and 1 Ti"}}, "at_the_top": {"bonds_to_the_slab_Å": {"H2–Ti(s)": [2.07], "Si5–Ti(s)": [2.79], "H7–Ti(s)": [2.0], "Si8–Ti(s)": [2.61, 2.68, 2.78], "H9–Ti(s)": [1.94], "H11–Ti(s)": [1.77]}, "own_bonds_Å": {"Si1–H2": 1.54, "Si1–H3": 1.49, "Si1–H4": 1.5, "Si1–Si5": 2.37, "Si5–H6": 1.5, "Si5–H7": 1.56, "Si5–Si8": 2.4, "Si8–H9": 1.6, "Si8–H10": 1.5}, "bader_charge_e": -1.16, "bader_charges_e": {"Si1": 1.87, "Si5": 1.03, "Si8": 0.86}, "work_function_eV": {"clean": 4.54, "with_it": 4.56}, "d_band_centre_of_the_bonded_atoms_when_clean_eV": 0.95, "moment_of_the_cell_μB": {"clean": 2.07, "with_it": 3.15}, "largest_move_of_a_slab_atom_Å": 0.23, "wavenumbers_cm-1": "400i 70 87 124 134 172 209 255 310 346 376 401 419 473 513 531 564 639 672 690 782 876 966 1084 1198 1479 1573 1698 1886 2082 2103 2115 2173", "structure_Å": "Si1 0.00 0.00 2.88; H2 0.43 1.14 1.94; H3 -1.48 -0.17 2.80; H4 0.34 0.61 4.21; Si5 1.13 -2.07 2.62; H6 1.92 -2.38 3.86; H7 2.30 -1.88 1.60; Si8 -0.21 -3.89 1.83; H9 -1.52 -2.98 1.75; H10 -0.49 -4.57 3.13; H11 -0.04 -6.44 1.42; Ti(s) 0.04 1.60 -0.04; Ti(s) 1.67 -2.93 0.02; Ti(s) 0.03 -5.66 -0.17; Ti(s) -1.61 -2.99 -0.19"}}, "doubts": ["Some of these results are doubtful; see the notes after them."], "notes_on_the_results": {"doubts": ["Si3H8* has no spin in r²SCAN+rVV10, which would make the slab a stronger magnet. Its energy includes rev-vdW-DF2's change with spin less the clean slab's, of -0.02 eV.", "Si3H8* had the program's warning on its electronic state: unconfirmed state.", "H* has no spin in r²SCAN+rVV10, which would make the slab a stronger magnet. Its energy includes rev-vdW-DF2's change with spin less the clean slab's, of -0.03 eV.", "H* had the program's warning on its electronic state: changed order, unconfirmed state.", "SiH3SiH2SiH2* has no spin in r²SCAN+rVV10, which would make the slab a stronger magnet. Its energy includes rev-vdW-DF2's change with spin less the clean slab's, of -0.02 eV.", "SiH3SiH2SiH2* had the program's warning on its electronic state: unconfirmed state.", "The top has no spin in r²SCAN+rVV10, which would make the slab a stronger magnet. Its energy includes rev-vdW-DF2's change with spin less the clean slab's, of -0.02 eV.", "The top had the program's warning on its electronic state: changed order, unconfirmed state.", "On PET-MAD the molecule broke as it landed in 62 of 112 tries, so it probably also has a faster way to split than this one."]}, "run_times": ["a search for a fragment's poses with the learned potential PET-MAD (101 atoms): 1,584 s on 16 vCPUs (Intel Xeon).", "a search for a step's saddles with the learned potential PET-MAD (101 atoms): 3,167 s on 16 vCPUs (AMD EPYC).", "rev-vdW-DF2 search for a saddle and its ends in our DFT code, with the learned potential PET-MAD choosing the steps (101 atoms): 2,144 s on 16 vCPUs (AMD EPYC).", "rev-vdW-DF2 relaxation of a slab in our DFT code (90 atoms): 360 s on 16 vCPUs (AMD EPYC).", "rev-vdW-DF2 single point on a slab in our DFT code, with a search for lower electronic states, 4 runs (90 to 101 atoms): 38 to 9,352 s each on 16 vCPUs (AMD EPYC, Intel Xeon).", "r²SCAN+rVV10 single point on a slab in our DFT code, with a search for lower electronic states, 2 runs (90 to 101 atoms): 256 to 334 s each on 16 vCPUs (AMD EPYC, Intel Xeon).", "optB88-vdW single point on a slab in our DFT code, with a search for lower electronic states (90 atoms): 889 s on 16 vCPUs (AMD EPYC).", "RPBE single point on a slab in our DFT code, with a search for lower electronic states (90 atoms): 1,175 s on 16 vCPUs (AMD EPYC).", "searches for saddles and their ends with a learned potential, and not DFT (101 atoms): 28 s on one shared H100.", "rev-vdW-DF2 single point on a slab in our DFT code, with a search for lower electronic states (101 atoms): 1,226 s on 32 vCPUs (AMD EPYC).", "optB88-vdW single point on a slab in our DFT code, with a search for lower electronic states (101 atoms): 427 s on 32 vCPUs (AMD EPYC).", "RPBE single point on a slab in our DFT code, with a search for lower electronic states (101 atoms): 388 s on 32 vCPUs (AMD EPYC).", "rev-vdW-DF2 force constants of an adsorbate by finite differences in our DFT code, 2 runs (101 atoms): 1,807 to 2,491 s each on 16 vCPUs (AMD EPYC)."]}